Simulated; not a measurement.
{"formula": "SrAg2InSn", "space_group": "Imm2", "property": "Mössbauer parameters", "of": {"nucleus": "119Sn"}, "method": {"name": "r²SCAN", "program": "dft", "known_error": "In our tests its isomer shifts missed 27 measured ones by 0.12 mm/s on average, and its splittings were typically a quarter off, and too large for tin(II)."}, "notes": ["The parameters are for atoms at rest. Velocities are for the γ ray of 23.87 keV. The splitting has the sign of eQVzz, for the excited level's tabulated quadrupole moment Q of −132 mb (Stone, IAEA, INDC(NDS)-0833, 2021).", "The isomer shift is against CaSnO₃ or SnO₂, from the density at the nucleus by a straight line that is fitted to the measured shifts of 27 sites. How well it ranks similar crystals hasn't been tested.", "Spin–orbit coupling is left out, which can move the gradients at and beside In and Sn. In our tests it moved some heavy elements' by next to nothing, and Bi's in Bi₂Se₃ by over half."], "structure": {"cell": {"a": 4.547, "b": 4.708, "c": 11.974}, "sites": [["Sr", "2a", 0, 0, 0], ["Ag", "2a", 0, 0, 0.3836], ["Ag", "2b", 0, 0.5, 0.7395], ["In", "2b", 0, 0.5, 0.2609], ["Sn", "2a", 0, 0, 0.6102]], "relaxed_in": "r²SCAN", "starting_structure": "a calculated one from the Alexandria database"}, "values": {"sites": {"Sn": {"isomer_shift_mm_per_s": 1.93, "quadrupole_splitting_mm_per_s": -0.49, "Vzz_1e21_V_per_m2": 5.84, "asymmetry": 0.2, "Vzz_axis": "along c (towards a neighbouring Ag)"}}}, "ground_state": {"method": "r²SCAN", "program": "dft", "energy_above_hull_meV_per_atom": 39, "magnetic_order": "none"}, "notes_on_the_results": {"notes": ["By Löwdin's projections, Sn's valence shell holds 1.36 s and 3.10 p electrons, of which the p orbital along the axis of Vzz holds 0.98 electrons, and the two across it 1.06 each on average. These counts move charge from anions to cations, so they compare only between sites with like neighbours, and to about 0.03 electron. In our tests an imbalance of under 0.2 electron followed the gradient poorly. In a few test crystals an s electron was worth about +3.6 mm/s of shift, and a p electron −0.4."]}, "run_times": {"this_property": ["r²SCAN single point with electric field gradients (5 atoms, 3,087 k-points): 26 s on 16 vCPUs (AMD EPYC).", "r²SCAN single point with electric field gradients (5 atoms, 1,600 k-points): 45 s on 4 vCPUs (AMD EPYC).", "r²SCAN single point (5 atoms, 864 k-points): 42 s on 4 vCPUs (AMD EPYC).", "Together these used 13 vCPU-minutes."]}}